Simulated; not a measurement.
{"material": "amorphous SiO₂/largely crystalline HfO₂ with an oxide layer of 50% In and 50% Th", "family": "dipole layers between amorphous silica and largely crystalline hafnia", "design": {"dopant": "Th", "codopant": "In", "share": 50}, "added_cations_1e14_per_cm2": {"In": 3.63, "Th": 3.63}, "method": "Learned potentials made this structure. NEP89 quenched the two films, and PET-MAD relaxed them, and then, with every mass set to 25 u, melted the middle of the stack at 5000 K, held it at 3200 K for 4.5 ps, cooled it to 1400 K in 9 ps and then to 100 K, and relaxed it. r²SCAN at 500 eV (PAW, Γ point, dipole correction) then relaxed it for up to 12 steps, towards 0.12 eV/Å. Atoms tagged 0 stayed where the potentials put them, and those tagged 2 moved as one body. The undoped stacks' and crystalline oxides' values were calculated beforehand in the DFT code, with the same PAW files. A threshold shift is the vacuum step of a blank, which is the same stack with a layer of HfO₂, less this stack's.", "check_against_measurements": "This method missed its check: for six elements, differences between mean shifts were 0.32 V off, where 0.25 was allowed and predicting no change gives 0.44. That supports a large change's direction, and not its size. The other quantities are unchecked. No measured shift was compared for In. No measured shift was compared for Th.", "limits": "There is no silicon channel, gate metal or fixed charge, and the layer was put at the interface by hand. The potentials have no explicit long-range electrostatics. PET-MAD's energies favour large dipoles more than r²SCAN's do, so it probably exaggerates differences between layers. The slab's free faces can set its gap. The melt's height is fixed by an assumed volume for each oxide, which the added thickness mostly repeats.", "note": "This is one small glass. Its step scatters from glass to glass by 0.6 to 1.2 V, depending on the layer, so only the mean of many is a prediction. A state's shares are as the DFT code divides it among the atoms, and another division would give other shares.", "zero_of_the_shifts": "The blank only adds HfO₂ to HfO₂, which should shift nothing, yet its vacuum step lies 0.26 ± 0.05 V from that of the stack with no layer, for an unknown cause. So the zero of these shifts is unsure by about that much, and those from the blank were mostly more negative than the measured ones. This layer's mean shift is negative from the blank and positive from the stack with no layer, so the calculation doesn't show which way it moves a threshold.", "threshold_shift_of_all_cells_V": {"mean": -0.2, "standard_error": 0.065, "cells": 126, "mean_from_the_stack_with_no_layer": 0.063}, "r2SCAN": {"vacuum_step_hafnia_less_silica_eV": -1.182, "slab_gap_eV": 2.049, "highest_filled_state_shares": {"O": 0.93, "Si": 0.02, "Hf": 0.0, "In": 0.01, "Th": 0.04}, "lowest_empty_state_shares": {"O": 0.52, "Si": 0.01, "Hf": 0.06, "In": 0.4, "Th": 0.02}, "threshold_shift_V": -0.108, "largest_force_left_eV_per_angstrom": 0.673, "dopants": {"In": {"effective_coordination_number": 4.32, "oxygen_bond_angstrom": 2.125, "share_of_its_oxygens_on_Si": 0.0, "share_of_its_oxygens_on_Hf": 0.73}, "Th": {"effective_coordination_number": 5.82, "oxygen_bond_angstrom": 2.348, "share_of_its_oxygens_on_Si": 0.25, "share_of_its_oxygens_on_Hf": 0.5}}, "Si_O_Si_bridges": 45, "oxygens_on_one_Si": 5, "O_O_bonds": 0}, "structure_from_the_learned_potentials": {"cell_angstrom": [10.5, 10.5, 29.0], "elements": "O O O Si O Si Si Si Si O O O Si O O Si O O Si O Si O O Si O Si O Si O Si O O O O O Si O O Si O Si O O O O O O Si O O O O O O O Si O Si Si Si Si O Si O O O O O Si O O O O Hf O Hf Hf O O O O O O O O O Hf Hf O O O Hf O Hf O O O O Hf O Hf O O O Hf O Hf Hf O O O O Hf Hf Hf O Hf Hf O Hf O O O Hf Hf Hf O O O Hf O Hf O O O O O O O O Hf O O O O O In O Th O Th O O O Th O Th O O O In O O In In O", "tags": "1010011110010111110000110000100011111101010100100001000111101011010101002212212212222111212111222221221121112122122111121111221212211121211112221111111111111111111111", "positions_angstrom": [[3.44, 5.439, 9.54], [8.64, 5.703, 7.454], [2.331, 9.828, 8.999], [5.654, 4.928, 6.644], [6.681, 10.021, 8.753], [5.989, 0.948, 9.014], [0.953, 4.174, 12.137], [4.375, 6.424, 10.431], [1.912, 4.994, 9.178], [6.353, 4.644, 8.09], [8.553, 8.902, 7.335], [1.483, 2.634, 12.302], [1.719, 0.686, 8.435], [8.24, 0.833, 11.941], [8.378, 6.122, 11.633], [9.359, 10.26, 11.386], [4.656, 0.731, 9.888], [0.321, 0.342, 11.691], [2.967, 1.622, 5.866], [2.766, 3.223, 5.554], [8.082, 9.222, 8.833], [2.188, 3.916, 7.923], [7.75, 7.859, 9.682], [1.561, 1.317, 11.354], [8.873, 7.211, 5.306], [7.969, 4.474, 8.3], [9.904, 9.843, 5.294], [2.728, 4.519, 6.508], [9.833, 4.031, 12.141], [0.227, 0.651, 5.836], [0.451, 7.987, 6.676], [4.494, 1.259, 5.372], [7.386, 3.45, 11.947], [9.144, 10.022, 9.78], [8.512, 4.425, 9.789], [2.803, 8.319, 9.34], [1.467, 1.624, 9.748], [7.003, 7.819, 12.374], [8.563, 2.838, 5.913], [2.952, 0.648, 11.837], [8.208, 5.837, 5.883], [6.978, 1.879, 9.909], [2.876, 1.287, 7.46], [5.623, 1.505, 12.163], [8.455, 3.114, 7.526], [5.592, 3.574, 5.778], [3.697, 3.128, 14.857], [9.53, 8.482, 6.122], [0.432, 0.506, 7.451], [6.58, 5.996, 5.836], [1.726, 0.815, 5.173], [2.035, 7.915, 10.683], [4.114, 5.325, 6.77], [0.811, 6.047, 8.462], [7.326, 1.817, 5.497], [8.558, 7.604, 12.913], [4.869, 9.476, 11.973], [4.547, 0.439, 11.505], [7.118, 7.06, 10.92], [1.43, 6.865, 7.21], [7.059, 1.906, 11.538], [1.761, 5.754, 6.059], [8.518, 4.464, 11.394], [1.279, 4.568, 10.592], [8.563, 4.352, 5.227], [5.996, 6.056, 10.415], [5.712, 1.647, 7.611], [4.37, 7.903, 9.696], [5.797, 2.002, 6.04], [9.303, 8.844, 12.184], [2.737, 7.598, 7.84], [9.898, 2.016, 5.532], [8.001, 3.074, 22.013], [9.474, 10.072, 23.398], [4.122, 8.29, 19.923], [9.476, 3.073, 23.398], [1.637, 8.322, 22.295], [1.248, 8.434, 14.016], [0.27, 4.821, 23.765], [2.75, 6.572, 22.01], [3.988, 6.609, 17.977], [5.471, 6.574, 21.816], [8.329, 1.324, 23.826], [3.078, 4.823, 23.824], [7.999, 6.576, 22.014], [0.426, 1.017, 14.983], [5.376, 3.151, 19.683], [2.585, 8.327, 18.484], [0.27, 8.323, 23.768], [6.782, 6.495, 18.274], [5.47, 10.073, 21.817], [2.652, 1.294, 18.458], [1.347, 4.763, 20.154], [10.396, 6.604, 19.629], [0.224, 3.072, 21.81], [5.518, 1.322, 23.773], [2.752, 3.073, 22.01], [8.33, 8.325, 23.827], [4.224, 3.072, 23.4], [4.168, 1.336, 19.823], [6.888, 1.324, 22.302], [3.077, 1.324, 23.823], [6.312, 8.238, 16.392], [6.085, 1.386, 15.937], [6.889, 4.824, 22.3], [3.841, 9.716, 14.691], [5.342, 6.511, 19.68], [10.413, 10.058, 19.694], [0.221, 10.072, 21.811], [6.565, 4.789, 20.245], [0.222, 6.573, 21.811], [8.331, 4.825, 23.825], [5.218, 10.036, 19.692], [6.886, 8.324, 22.303], [1.639, 4.821, 22.295], [1.364, 1.406, 20.168], [2.616, 4.852, 18.431], [5.102, 3.054, 16.192], [6.584, 10.158, 18.194], [4.221, 10.072, 23.401], [1.325, 8.314, 20.158], [9.325, 1.31, 20.008], [9.26, 2.726, 17.908], [7.788, 8.323, 18.302], [1.638, 1.323, 22.294], [9.475, 6.573, 23.398], [9.394, 4.845, 19.44], [5.519, 4.822, 23.77], [1.405, 6.535, 18.311], [4.222, 6.571, 23.4], [5.474, 3.072, 21.816], [7.915, 1.307, 18.535], [9.271, 8.316, 19.859], [1.427, 10.136, 18.396], [3.077, 8.323, 23.822], [9.281, 6.956, 17.711], [0.27, 1.324, 23.766], [6.663, 1.353, 20.184], [1.456, 3.062, 18.166], [9.076, 10.113, 18.027], [10.495, 3.058, 19.622], [2.749, 10.073, 22.01], [7.998, 10.074, 22.014], [5.518, 8.323, 23.775], [9.143, 7.056, 14.234], [4.044, 3.148, 17.946], [9.023, 0.067, 15.187], [1.356, 4.938, 13.482], [1.571, 3.076, 15.365], [4.102, 4.831, 19.845], [8.308, 4.837, 17.333], [2.633, 1.298, 16.456], [1.831, 8.369, 16.595], [3.447, 6.87, 14.758], [3.196, 8.207, 12.884], [6.645, 8.352, 20.094], [0.998, 6.612, 15.4], [6.669, 2.99, 18.109], [4.031, 6.363, 11.977], [10.132, 4.714, 15.966], [5.272, 10.025, 16.154], [3.944, 9.97, 17.99], [6.12, 4.8, 16.033], [1.909, 10.07, 15.389], [5.014, 6.61, 16.046], [2.352, 4.927, 16.405]]}, "structure_after_r2SCAN": {"cell_angstrom": [10.5, 10.5, 29.0], "elements": "O O O Si O Si Si Si Si O O O Si O O Si O O Si O Si O O Si O Si O Si O Si O O O O O Si O O Si O Si O O O O O O Si O O O O O O O Si O Si Si Si Si O Si O O O O O Si O O O O Hf O Hf Hf O O O O O O O O O Hf Hf O O O Hf O Hf O O O O Hf O Hf O O O Hf O Hf Hf O O O O Hf Hf Hf O Hf Hf O Hf O O O Hf Hf Hf O O O Hf O Hf O O O O O O O O Hf O O O O O In O Th O Th O O O Th O Th O O O In O O In In O", "tags": "1010011110010111110000110000100011111101010100100001000111101011010101002212212212222111212111222221221121112122122111121111221212211121211112221111111111111111111111", "positions_angstrom": [[3.38, 5.405, 9.567], [8.64, 5.703, 7.454], [2.322, 9.837, 9.039], [5.654, 4.928, 6.644], [6.681, 10.021, 8.753], [5.965, 0.938, 9.008], [0.784, 4.181, 12.014], [4.319, 6.374, 10.448], [1.874, 4.978, 9.146], [6.353, 4.644, 8.09], [8.553, 8.902, 7.335], [1.249, 2.635, 12.276], [1.719, 0.686, 8.435], [8.184, 0.933, 11.944], [8.244, 6.182, 11.636], [9.264, 10.309, 11.421], [4.641, 0.679, 9.89], [0.272, 0.305, 11.708], [2.967, 1.622, 5.866], [2.766, 3.223, 5.554], [8.082, 9.222, 8.833], [2.188, 3.916, 7.923], [7.722, 7.815, 9.591], [1.459, 1.329, 11.311], [8.873, 7.211, 5.306], [7.969, 4.474, 8.3], [9.904, 9.843, 5.294], [2.728, 4.519, 6.508], [9.671, 4.045, 12.118], [0.227, 0.651, 5.836], [0.451, 7.987, 6.676], [4.494, 1.259, 5.372], [7.227, 3.509, 11.967], [9.099, 10.022, 9.821], [8.453, 4.455, 9.808], [2.765, 8.31, 9.326], [1.37, 1.638, 9.72], [6.775, 7.896, 12.187], [8.563, 2.838, 5.913], [2.884, 0.779, 11.782], [8.208, 5.837, 5.883], [6.911, 1.918, 9.905], [2.876, 1.287, 7.46], [5.556, 1.504, 12.172], [8.455, 3.114, 7.526], [5.592, 3.574, 5.778], [3.2, 2.829, 14.752], [9.53, 8.482, 6.122], [0.432, 0.506, 7.451], [6.58, 5.996, 5.836], [1.726, 0.815, 5.173], [1.928, 7.853, 10.612], [4.114, 5.325, 6.77], [0.811, 6.047, 8.462], [7.326, 1.817, 5.497], [8.272, 7.661, 12.822], [4.675, 9.504, 12.061], [4.46, 0.453, 11.504], [6.996, 7.071, 10.793], [1.43, 6.865, 7.21], [6.966, 1.952, 11.522], [1.761, 5.754, 6.059], [8.356, 4.515, 11.396], [1.153, 4.509, 10.501], [8.563, 4.352, 5.227], [5.925, 5.997, 10.343], [5.712, 1.647, 7.611], [4.304, 7.886, 9.773], [5.797, 2.002, 6.04], [9.071, 8.928, 12.243], [2.737, 7.598, 7.84], [9.898, 2.016, 5.532], [7.021, 2.937, 21.68], [8.495, 9.936, 23.065], [3.16, 8.19, 19.636], [8.497, 2.936, 23.065], [0.658, 8.186, 21.962], [0.855, 8.316, 13.632], [-0.709, 4.684, 23.432], [1.771, 6.436, 21.677], [3.088, 6.497, 17.714], [4.492, 6.438, 21.483], [7.35, 1.187, 23.493], [2.098, 4.686, 23.491], [7.019, 6.439, 21.681], [-0.617, 0.839, 14.672], [4.44, 3.025, 19.381], [1.682, 8.193, 18.183], [-0.71, 8.187, 23.435], [5.782, 6.33, 17.817], [4.49, 9.936, 21.484], [1.742, 1.148, 18.14], [0.384, 4.652, 19.807], [9.491, 6.46, 19.282], [-0.756, 2.935, 21.477], [4.539, 1.186, 23.44], [1.773, 2.936, 21.676], [7.35, 8.188, 23.494], [3.244, 2.935, 23.067], [3.211, 1.205, 19.526], [5.908, 1.187, 21.969], [2.097, 1.187, 23.49], [5.74, 8.174, 16.064], [6.055, 1.146, 15.79], [5.909, 4.687, 21.967], [3.154, 9.884, 14.509], [4.428, 6.375, 19.376], [9.508, 9.925, 19.393], [-0.758, 9.935, 21.478], [5.613, 4.682, 19.9], [-0.758, 6.437, 21.478], [7.351, 4.689, 23.492], [4.253, 9.902, 19.417], [5.906, 8.188, 21.97], [0.66, 4.684, 21.962], [0.425, 1.275, 19.819], [1.727, 4.741, 18.121], [4.639, 2.837, 15.976], [5.645, 10.025, 17.937], [3.242, 9.936, 23.068], [0.36, 8.138, 19.814], [8.384, 1.167, 19.606], [8.413, 2.396, 17.329], [6.854, 8.132, 17.914], [0.659, 1.187, 21.961], [8.495, 6.437, 23.064], [8.51, 4.607, 18.965], [4.539, 4.686, 23.437], [0.498, 6.399, 17.933], [3.242, 6.435, 23.067], [4.494, 2.935, 21.483], [6.901, 1.18, 18.24], [8.349, 8.254, 19.429], [0.52, 9.993, 18.118], [2.097, 8.186, 23.489], [8.36, 6.748, 17.432], [-0.71, 1.187, 23.432], [5.693, 1.229, 19.867], [0.622, 2.952, 17.845], [8.107, 10.023, 17.432], [9.617, 2.889, 19.27], [1.77, 9.936, 21.678], [7.019, 9.937, 21.681], [4.538, 8.186, 23.442], [8.692, 7.096, 14.202], [3.282, 2.947, 17.553], [8.184, 0.751, 15.636], [1.163, 5.013, 13.314], [0.969, 2.987, 15.069], [3.155, 4.664, 19.533], [7.668, 4.664, 16.834], [1.562, 1.135, 16.134], [1.002, 8.327, 16.287], [2.971, 6.908, 14.689], [2.996, 8.148, 12.783], [5.703, 8.148, 19.714], [0.442, 6.543, 15.06], [5.837, 2.898, 17.843], [3.976, 6.315, 11.992], [9.477, 4.504, 15.531], [4.568, 9.85, 15.943], [3.057, 9.87, 17.649], [5.497, 4.578, 15.654], [1.086, 9.945, 14.996], [4.448, 6.435, 15.953], [1.666, 4.8, 16.096]]}, "run_times": ["melt and quench of 2 cells with the learned potential PET-MAD, 64 runs (166 atoms): 2,127 to 7,478 s each on 4 vCPUs (AMD EPYC, Intel Xeon).", "r²SCAN relaxation, 128 runs (166 atoms): 109 to 1,569 s each on 16 vCPUs (AMD EPYC, Intel Xeon).", "HSE06 single point, 4 runs (166 atoms): 486 to 1,029 s each on 16 vCPUs (AMD EPYC, Intel Xeon)."]}